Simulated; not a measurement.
{"property": "core-level binding energies and their shifts (XPS)", "surface": "bare amorphous InGaZnO₄", "species": "F2 (fluorine), after a reaction on the surface. It is split into F (bonded to the surface's Ga and Zn) and F (bonded to the surface's Zn). Within the adsorbate 1 F–F bond opened. Within the slab 1 In–O, 2 Zn–O and 1 Ga–O bonds opened and 1 In–O, 1 O–O and 1 Zn–O bonds formed.", "structure_from": "r²SCAN+rVV10 in our DFT code relaxed it, after a search with a learned potential. That search was for the whole adsorbate and met this product on the way, so other products may lie lower, and the barrier to it wasn't calculated. In that functional it lies at -4.46 eV from the clean slab and the free adsorbate.", "series": ["Core levels of the products of the adsorption of fluorinating gases on bare amorphous InGaZnO₄, changing the gas"], "slab": "The slab was cut from a glass that the learned potential PET-MAD-S 1.6 quenched from the melt, and that r²SCAN+rVV10 relaxed to zero stress. Its lower part is held, and carries three split water molecules. That potential placed the water, and annealed the slab, and r²SCAN+rVV10 then chose among several forms. Here its cell has 51 O, 12 Zn, 12 In, 12 Ga, 6 H and 2 F in all, on 1.16 nm², which makes 0.86 of the added species per nm². This is one patch of 1.2 nm² of one glass, whose sites differ from each other and from other patches'.", "definition": "A binding energy is the energy that takes one electron out of that atom's core shell, with the other electrons relaxed and the nuclei held, as in the main line of an X-ray photoelectron spectrum (XPS). It counts from the clean face's vacuum level, with the substrate's own lines held where they are on the clean face, as spectra are aligned in practice. A measured spectrum counts from the sample's Fermi level, and so lies several eV lower, so it's the distances between the lines here, the substrate's included, that compare with one. A shift is this line less the other, so that a positive one is a higher binding energy. Its initial-state part is the change in the depth of the shell's Kohn–Sham level without a hole, and its final-state part is the rest, which is negative where the hole is better screened. Satellites, multiplets and vibrations are left out.", "method": "Plane-wave PAW DFT in VASP 6.6.1, in r²SCAN, HSE06 and PBEsol, all on that one structure, with a cutoff of 450 eV, real-space projectors, Gaussian smearing of 0.05 eV, the Γ point, and the Coulomb kernel cut off across the vacuum. The PAW files are O, Zn, In_d, Ga_d, H and F. Each energy is the difference of two self-consistent total energies, with and without the hole (ΔSCF). The hole is spherical and has no spin, and the rest of the core is frozen. The runs have no spin. The electron leaves the slab. Our own classical correction turns the thin slab, with a hole in every cell, into a thick solid with one hole. It treats the hole as a charge in a layered dielectric (after Komsa and Pasquarello, Phys. Rev. Lett. 110, 095505, 2013), whose permittivity is the slab's own answer to a field in r²SCAN. With a hole the bands' fillings are held, with few or no empty bands, so VASP's warnings of too few bands and of their order are expected. The energy is minimised until a step gains under 3 meV, or for at most 16 steps (twice, if those still gain over 30), in PBEsol from the ground state's orbitals, and then in each other functional from the last one's. That aims at the state which grows out of the ground state, though where the hole pulls an empty level down, electrons can drift into it. Charges are Bader's, from critic2, and count the hole's own. They're only a rough guide to a shift, since a hole makes its atom's basin swell, and the border between two atoms of one element moves easily. So a species' gain of Bader electrons overstates what the hole draws from the slab, most of all where its atom is bonded to the surface. A bond here is a distance within about 0.4 Å of the sum of two covalent radii.", "scale": "The calculation gives only differences, so each functional is made to match one measured line of each element, which no shift depends on: F 1s at 694.31 eV in HF gas (as given by Beach, 1985); Zn 2p3/2 at 1021.8 eV from the Fermi level in zinc (as given by the X-Ray Data Booklet), with HSE06 made to match r²SCAN on ZnMe2 gas instead; Ga 2p3/2 at 1116.4 eV from the Fermi level in gallium (as given by the X-Ray Data Booklet), with HSE06 made to match r²SCAN on GaMe3 gas instead; In 3d5/2 at 443.9 eV from the Fermi level in indium (as given by the X-Ray Data Booklet), with HSE06 made to match r²SCAN on InMe3 gas instead; O 1s at 539.9 eV in H2O gas (as given by Ozaki et al., 2016). ", "known_errors": "Our lab check was on OH, water and small molecules on oxides, half of them on TiO₂. r²SCAN missed 14 measured shifts between two lines of one element in one sample by 0.30 eV on average, or 11% of their mean size (HSE06 by 0.31 eV and PBEsol by 0.29 eV), and by 1.1 at most, and had the right sign in 14 of the 14 of 0.2 eV or more. It missed 4 distances between lines of unlike elements by 0.34 eV on average, or 0.16% (HSE06 by 0.26 eV and PBEsol by 0.53 eV), and by 0.5 at most. That met our own marks. It had no case like this one, with such a species on this sort of substrate, so these values' errors may be larger. The scale of Zn, Ga and In is set in a metallic crystal, and carries over to other materials less well. On such scales r²SCAN's binding energies of gases were off from measurements by -0.1 to +0.1 eV for Sn, -1.2 to -0.3 eV for Ti, -1.1 to -0.3 eV for Cr, +0.3 to +0.4 eV for Fe and +0.2 to +0.9 eV for Co (at most 0.3%), and no other element was tested. A distance between such a line and another element's has that error too, and shifts between like compounds should be surer. On the molecules by which we chose the PAW files, r²SCAN's shifts differed on average from those of all-electron PySCF, whose whole core relaxes, by 0.03 eV for F (3%; 8 molecules; 0.01 eV in the final-state part alone), 0.14 eV for Zn (6%; 3 molecules; 0.29 eV in the final-state part alone), 0.04 eV for Ga (2%; 4 molecules; 0.29 eV in the final-state part alone), 0.04 eV for In (2%; 3 molecules; 0.08 eV in the final-state part alone) and 0.03 eV for O (2%; 8 molecules; 0.05 eV in the final-state part alone). In tests on a few insulators and semiconductors, a line moved by 0.03 eV on average and 0.16 at most with the holes twice as far apart, at the same coverage (21 holes, in PBEsol); by 0.03 eV on average and 0.10 at most with a thicker slab (9 holes, in PBEsol); by 0.01 eV on average and 0.08 at most with a finer k-mesh (15 holes, in PBEsol); by 0.03 eV on average and 0.13 at most with a cutoff of 600 eV and exact projectors (9 holes, in r²SCAN). Between our thin slabs of one compound, the distance of the substrate's own lines from each other varies by up to about 0.4 eV (0.7 in SrTiO₃). No shift of a surface species from a free molecule was checked against measurements, and such a one also has the error of the face's vacuum level. The lines are for this coverage, and include the field of the species in the other cells. In three PBEsol tests outside metals, a quarter of the coverage moved a line by 0.14 to 0.37 eV, or 14 to 27% of the species' change to the vacuum level. A line also depends on its structure: bonds 0.02 Å shorter moved one molecule's Hf 4f by 0.22 eV.", "not_calculated": "The lines of 4 further sorts of atom in or beside the species.", "substrate": {"about": "Its own lines are of a hole on one atom near the clean slab's middle, which is only 5 Å under its outermost atoms, moved by their initial-state shifts to the mean of that element's atoms there.", "binding_energy_eV": {"In 3d5/2": {"r²SCAN": 450.38, "HSE06": 450.5, "PBEsol": 450.19}, "Ga 2p3/2": {"r²SCAN": 1123.01, "HSE06": 1123.15, "PBEsol": 1122.76}, "Zn 2p3/2": {"r²SCAN": 1027.16, "HSE06": 1027.3, "PBEsol": 1027.0}, "O 1s": {"r²SCAN": 536.04, "HSE06": 536.05, "PBEsol": 536.09}}, "standard_deviation_of_those_atoms'_levels_in_r²SCAN_eV": {"In": 0.25, "Ga": 0.2, "Zn": 0.23, "O": 0.27}, "electronic_permittivity_in_the_slab's_middle_in_r²SCAN": 4.1, "change_of_the_vacuum_level_from_the_clean_face's_in_r²SCAN_eV": 0.12}, "lines": [{"line": "F 1s", "atom": "F1", "which_is": "F, bonded to 2 Zn of the surface", "atoms_like_it_with_itself": 1, "bond_lengths_ang": {"surface Zn": [1.93, 2.1]}, "height_over_the_clean_face's_outermost_heavy_atom_ang": -2.0, "binding_energy_eV": {"r²SCAN": 690.2, "HSE06": 690.13, "PBEsol": 690.12}, "shifts": [{"from": "free F2's F bonded to F", "eV": {"r²SCAN": -6.55, "HSE06": -6.6, "PBEsol": -6.72}, "initial-state_part_in_r²SCAN_eV": -3.35, "final-state_part_in_r²SCAN_eV": -3.2}], "in_r²SCAN": {"bader_charge_without_and_with_the_hole_e": [-0.76, -0.03], "species'_gain_of_bader_electrons_with_the_hole": 0.26, "correction_for_the_hole's_images_already_included_eV": 2.47}}, {"line": "F 1s", "atom": "F2", "which_is": "F, bonded to Ga and Zn of the surface", "atoms_like_it_with_itself": 1, "bond_lengths_ang": {"surface Ga": [1.87], "surface Zn": [2.05]}, "height_over_the_clean_face's_outermost_heavy_atom_ang": -1.4, "binding_energy_eV": {"r²SCAN": 690.51, "HSE06": 690.47, "PBEsol": 690.42}, "shifts": [{"from": "free F2's F bonded to F", "eV": {"r²SCAN": -6.24, "HSE06": -6.26, "PBEsol": -6.42}, "initial-state_part_in_r²SCAN_eV": -3.36, "final-state_part_in_r²SCAN_eV": -2.88}], "in_r²SCAN": {"bader_charge_without_and_with_the_hole_e": [-0.75, -0.01], "species'_gain_of_bader_electrons_with_the_hole": 0.25, "correction_for_the_hole's_images_already_included_eV": 2.54}}, {"line": "Zn 2p3/2", "atom": "Zn3", "which_is": "surface Zn bonded to 3 O, and to 2 F of the species", "atoms_like_it_with_itself": 1, "bond_lengths_ang": {"O": [1.97, 1.97, 2.18], "species F": [2.05, 2.1]}, "height_over_the_clean_face's_outermost_heavy_atom_ang": -3.1, "binding_energy_eV": {"r²SCAN": 1027.61, "HSE06": 1027.78, "PBEsol": 1027.4}, "shifts": [{"from": "the substrate's own line", "eV": {"r²SCAN": 0.46, "HSE06": 0.49, "PBEsol": 0.4}, "initial-state_part_in_r²SCAN_eV": -0.09, "final-state_part_in_r²SCAN_eV": 0.55}], "in_r²SCAN": {"bader_charge_without_and_with_the_hole_e": [1.4, 2.0], "correction_for_the_hole's_images_already_included_eV": 2.39}}, {"line": "Ga 2p3/2", "atom": "Ga4", "which_is": "surface Ga bonded to 3 O, and to F of the species", "atoms_like_it_with_itself": 1, "bond_lengths_ang": {"O": [1.79, 1.84, 1.84], "species F": [1.87]}, "height_over_the_clean_face's_outermost_heavy_atom_ang": -1.6, "binding_energy_eV": {"r²SCAN": 1123.03, "HSE06": 1123.17, "PBEsol": 1122.81}, "shifts": [{"from": "the substrate's own line", "eV": {"r²SCAN": 0.02, "HSE06": 0.02, "PBEsol": 0.05}, "initial-state_part_in_r²SCAN_eV": -0.49, "final-state_part_in_r²SCAN_eV": 0.51}], "in_r²SCAN": {"bader_charge_without_and_with_the_hole_e": [1.91, 2.31], "correction_for_the_hole's_images_already_included_eV": 2.52}}, {"line": "In 3d5/2", "atom": "In5", "which_is": "surface In bonded to 4 O", "atoms_like_it_with_itself": 1, "bond_lengths_ang": {"O": [2.04, 2.06, 2.08, 2.09]}, "height_over_the_clean_face's_outermost_heavy_atom_ang": -4.2, "binding_energy_eV": {"r²SCAN": 450.62, "HSE06": 450.8, "PBEsol": 450.42}, "shifts": [{"from": "the substrate's own line", "eV": {"r²SCAN": 0.24, "HSE06": 0.29, "PBEsol": 0.23}, "initial-state_part_in_r²SCAN_eV": 0.29, "final-state_part_in_r²SCAN_eV": -0.05}], "in_r²SCAN": {"bader_charge_without_and_with_the_hole_e": [1.91, 2.3], "correction_for_the_hole's_images_already_included_eV": 2.33}}, {"line": "O 1s", "atom": "O6", "which_is": "surface O bonded to O, Zn and In", "atoms_like_it_with_itself": 1, "bond_lengths_ang": {"O": [1.49], "Zn": [2.05], "In": [2.08]}, "height_over_the_clean_face's_outermost_heavy_atom_ang": -2.6, "binding_energy_eV": {"r²SCAN": 538.13, "HSE06": 538.3, "PBEsol": 538.13}, "shifts": [{"from": "the substrate's own line", "eV": {"r²SCAN": 2.1, "HSE06": 2.25, "PBEsol": 2.05}, "initial-state_part_in_r²SCAN_eV": 2.05, "final-state_part_in_r²SCAN_eV": 0.05}], "in_r²SCAN": {"bader_charge_without_and_with_the_hole_e": [-0.65, -0.41], "correction_for_the_hole's_images_already_included_eV": 2.47}}], "agreement_of_the_functionals": {"shifts_whose_sign_they_agree_on": 5, "shifts_whose_sign_they_disagree_on": 0, "other_shifts_within_0.1_eV_of_zero_in_one_or_more": 1, "their_mean_span": "0.12 eV, or 5% of the shifts' mean size"}, "clean_face's_top_atoms'_binding_energies_in_r²SCAN_eV": ["Ga bonded to 4 O, 2.5 Å deep: 1122.68", "Ga bonded to 4 O, 1.2 Å deep: 1123.17", "Zn bonded to 3 O, 3.0 Å deep: 1027.48", "Zn bonded to 3 O, 1.9 Å deep: 1028.13", "O bonded to Ga and In, 0.0 Å deep: 535.19", "In bonded to 4 O, 1.1 Å deep: 450.23", "O bonded to 2 Ga and Zn, 3.1 Å deep: 536.43", "O bonded to Zn and 2 Ga, 0.9 Å deep: 537.14", "O bonded to Ga, Zn and In, 2.0 Å deep: 536.06", "O bonded to Ga, Zn and In, 2.1 Å deep: 536.50", "O bonded to 3 Ga, 2.8 Å deep: 535.98", "O bonded to 3 Ga, 1.5 Å deep: 537.15", "O bonded to 2 Ga, 0.4 Å deep: 535.70"], "structure": {"about": "In Å, with z along the outward normal. The atoms with lines are numbered, and the rest of the species and the slab's nearest atoms follow.", "cell_ang": [[10.829, 0.0, 0.0], [0.318, 10.751, 0.0], [0.0, 0.0, 22.0]], "atoms": ["F1 0.00 0.00 0.00", "F2 2.50 1.11 0.62", "Zn3 1.79 0.20 -1.08", "Ga4 4.26 0.53 0.36", "In5 0.24 -2.93 -2.19", "O6 -1.06 -2.60 -0.60", "O -1.68 -3.91 -0.24", "O 4.89 -0.68 1.53", "O 5.16 2.05 -0.16", "O 3.71 -0.20 -1.24", "Zn -0.58 1.80 -0.40", "O 1.10 -1.05 -2.45", "O -0.01 -3.30 -4.18", "Zn -2.30 -1.02 -0.16", "O 2.00 -3.94 -1.80", "O 0.60 1.77 -2.02", "O 8.37 0.97 -0.54", "Zn 0.22 0.50 -3.40", "Ga 8.08 -3.62 1.43", "O 7.86 -1.80 1.50", "Ga 6.07 -1.82 0.82", "O -2.61 -2.98 -3.21", "Ga 5.06 -1.01 -2.18", "O 6.52 -1.20 -0.85", "Zn 2.18 -1.32 -3.98", "Zn 7.00 2.25 0.05", "O -0.74 -6.00 -2.86", "In -0.51 -5.51 1.05", "In -1.62 -4.62 -4.48", "Zn 3.48 -3.93 -3.08"]}, "run_times": ["the ground state of a slab in VASP, in PBEsol and then r²SCAN and then HSE06, with its answer to a field (95 atoms): 1,751 s on 16 vCPUs (AMD EPYC).", "a core hole of a slab in VASP, in PBEsol and then r²SCAN and then HSE06, 6 runs (95 atoms): 600 to 1,128 s each on 16 vCPUs (AMD EPYC, Intel Xeon)."]}